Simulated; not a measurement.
{"formula": "PuRuAsH2", "space_group": "Cmcm", "property": "relaxed structure and formation energy", "method": {"name": "r²SCAN", "program": "dft", "known_error": "On compounds of Pa to Cm in our tests, with or without rVV10, it missed over 50 measured formation enthalpies by 0.07 to 0.08 eV per atom and 147 volumes by 2.2% on average."}, "notes": ["A learned potential took the relaxation's first steps, and DFT finished it. No distortion of lower symmetry was looked for, except any that an order of spins or orbitals brings, so the crystal may be unstable against one.", "The values with spin–orbit coupling rest on a further run, with no atom moved and the spins started along c. All the others leave it out. With Pa to Cm we haven't tested the coupling's effect on the formation energy against measurement, and it can differ much between functionals and between programs.", "The hull is built from a list of measured and predicted phases of these elements, in the same method. Most of those were relaxed by a learned potential and then loosely by DFT, which in a few left the potential's cell as it was.", "In our tests the cohesive energies of 22 transition metals missed by 0.4 eV per atom on average, and a compound carries its elements' errors in proportion.", "In our tests the cohesive energies of Th to Cm missed by up to 1 eV per atom.", "The density takes Pu's mass number as 244.", "The states at the Fermi level are averaged over about 0.1 eV.", "The formation energy leaves out zero-point energy, which matters with so much hydrogen.", "Our list of phases has no other structure of this formula, so none was compared.", "A partly filled 5f shell has several states in r²SCAN, and a calculation can end in one that is up to 0.1 eV per atom above the lowest, with another gap and another ranking of the magnetic orders. In our tests, r²SCAN's volumes for metals with moments on plutonium ran from 6% too small to 10% too large.", "The moments on plutonium are the spins alone, without the orbital moment, which opposes the spin and is usually as large or larger. The real moments on plutonium, and their order, may be quite different, and in many such metals they vanish. With five 5f electrons plutonium's real moment is about 1 μB at most, and with six it is zero, so a larger spin here doesn't mean a larger real moment.", "Plutonium has no stable isotope, so this crystal is radioactive.", "DFT can miss strong correlation in the 5f bands of plutonium, so the real states at the Fermi level may be quite different.", "r²SCAN can give a metal moments that are too large, or that the real one lacks, and can choose the wrong order."], "structure": {"cell": {"a": 3.977, "b": 10.528, "c": 5.939}, "sites": [["Pu", "4c", 0, 0.2923, 0.25], ["Ru", "4a", 0, 0, 0], ["As", "4c", 0, 0.5762, 0.25], ["H", "8f", 0, 0.1593, 0.5645]], "relaxed_in": "r²SCAN", "before_relaxation": {"source": "a calculated one from the Alexandria database", "space_group": "Cmcm", "cell": {"a": 4.003, "b": 10.411, "c": 5.856}, "sites": [["Pu", "4c", 0, 0.2913, 0.25], ["Ru", "4a", 0, 0, 0], ["As", "4c", 0, 0.5776, 0.25], ["H", "8f", 0, 0.1634, 0.5674]]}}, "values": {"formation_energy_eV_per_atom": -0.628, "energy_above_hull_meV_per_atom": 0, "cohesive_energy_eV_per_atom": 4.04, "band_gap_eV": 0.0, "states_at_fermi_level_per_eV_per_atom": 0.51, "unenhanced_sommerfeld_coefficient_mJ_per_K2_per_mol_of_atoms": 1.21, "density_g_per_cm3": 11.28, "volume_Å3_per_atom": 12.43, "magnetic_order": "ferromagnetic", "kind_of_order_is_decided_in_this_method": true, "net_moment_μB_per_formula_unit": 5.24, "formation_energy_with_spin_orbit_eV_per_atom": -0.616, "band_gap_with_spin_orbit_eV": 0.0, "states_at_fermi_level_with_spin_orbit_per_eV_per_atom": 0.55, "dimensions_of_bonding": 3, "is_polar": false, "nearest_neighbours_Å": {"Ru–H": 1.72, "Pu–H": 2.33, "Ru–As": 2.61}, "neighbours": {"Pu": "6 H at 2.33 Å and 5 As (1 at 2.99, 2 at 3.02 and 2 at 3.28 Å)", "Ru": "2 H at 1.72 Å (180° apart), 4 As at 2.61 Å and 2 Ru at 2.97 Å [RuH₂As₄ octahedron, angles 80 to 100°]", "As": "4 Ru at 2.61 Å and 5 Pu (1 at 2.99, 2 at 3.02 and 2 at 3.28 Å)", "H": "1 Ru at 1.72 Å and 3 Pu at 2.33 Å"}, "shortest_distances_of_other_pairs_Å": {"Pu–Ru": 3.31, "Pu–Pu": 3.68}, "lowest_mixture_of_other_formulas": [{"formula": "PuRuAsH", "space_group": "P4/nmm", "share_of_atoms": 0.8, "formation_energy_eV_per_atom": -0.782, "structure_is_from": "Alexandria"}, {"formula": "H2", "share_of_atoms": 0.2}], "energy_above_that_mixture_meV_per_atom": -2}, "notes_on_the_results": {"notes": ["Through its 5 As and 6 H, Pu shares faces with 6 Pu and 6 Ru, edges with 2 Pu, and corners with 6 Pu and 8 Ru. Through its 4 As and 2 H, Ru shares faces with 6 Pu, edges with 4 Ru, and corners with 8 Pu and 4 Ru (Ru–As–Ru 144°).", "The formation energy is relative to distorted δ-Pu (not its usual form, antiferromagnetic in r²SCAN, unlike the real metal), hcp Ru, black As (not its usual form) and H₂ molecules.", "The relaxed crystal is itself among the listed phases, one from Alexandria."]}, "run_times": {"relaxation_and_ground_state": ["The learned potential PET-OMat, first guess at the structure, which DFT may not use (10 atoms): 9 s on 4 vCPUs (AMD EPYC).", "r²SCAN single point, 7 runs (10 atoms, spin-polarised): from 45 s (80 k-points) to 76 s (288 k-points, light settings) on 4 vCPUs (Intel Xeon), summing to 6.3 min.", "r²SCAN single point, 11 runs (spin-polarised): from 23 s (20 atoms, 120 k-points, light settings) to 4.7 min (40 atoms, 96 k-points, light settings) on 16 vCPUs (Intel Xeon), summing to 14 min.", "r²SCAN relaxation, 2 runs (spin-polarised): 85 s (10 atoms, 320 k-points, 8 steps) and 3.5 min (20 atoms, 160 k-points, 6 steps) on 16 vCPUs (Intel Xeon).", "r²SCAN single point with band energies (10 atoms, 800 k-points, bands at 330 k-points, spin-polarised): 84 s on 16 vCPUs (Intel Xeon).", "r²SCAN single point with density of states (10 atoms, 162 k-points, 1,296-point k-mesh for the density of states, spin-polarised): 26 s on 16 vCPUs (Intel Xeon).", "r²SCAN+SOC single point with density of states (10 atoms, 162 k-points, 1,296-point k-mesh for the density of states): 3.3 min on 16 vCPUs (Intel Xeon).", "Together these used 6.9 vCPU-hours."]}}